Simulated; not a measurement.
{"formula": "AlP", "space_group": "F-43m", "property": "the gap in a hybrid made for molecules, with unscreened exchange at long range", "method": {"name": "a long-range corrected hybrid, starting from the crystal as relaxed in r²SCAN", "program": "dft", "settings": {"hybrid": "CAM-B3LYP"}, "run_in": "CAM-B3LYP", "as_run": ["The DFT code calculated the crystal as relaxed in r²SCAN, with no atom moved, in CAM-B3LYP, which has 19% exact exchange at short range and 65% at long range, with parameters fitted to molecules."], "in_general": "CAM-B3LYP (Yanai et al., 2004) and LC-ωPBE (Vydrov and Scuseria, 2006) lack a crystal's screening. Spin–orbit coupling and zero-point motion are left out. Allowing for those, in our tests CAM-B3LYP's gaps were 1 to 3 eV too wide in semiconductors and main-group oxides, and LC-ωPBE's 4 to 5, reaching 5 and 7 with partly filled d shells. CAM-B3LYP was within about 1 eV in alkali halides and alkaline-earth fluorides. The DFT code gives the levels and the moments. Our own scripts find the band edges, taking levels between the k-mesh's points from a like hybrid of shorter range."}, "notes": ["The DFT code calculated the crystal as relaxed in r²SCAN, with no atom moved, in CAM-B3LYP, which has 19% exact exchange at short range and 65% at long range, with parameters fitted to molecules."], "structure": {"cell": {"a": 5.479}, "sites": [["Al", "4a", 0, 0, 0], ["P", "4c", 0.25, 0.25, 0.25]], "relaxed_in": "r²SCAN", "starting_structure": "a measured one from the Crystallography Open Database"}, "values": {"band_gap_by_CAM-B3LYP_in_eV": 5.11}, "notes_on_the_results": {"notes": ["Band gap (CAM-B3LYP): 5.11 eV, indirect, from Γ to X. The least direct gap is 6.94 eV, at Γ. r²SCAN's own gap is 1.93 eV, and its least direct gap is 3.90 eV."]}, "run_times": {"this_calculation": ["CAM-B3LYP single point (2 atoms, 6×6×6 k-mesh): 6 s on 16 vCPUs (Intel Xeon).", "The DFT code, double-range-separated hybrid single point with band energies (2 atoms, 6×6×6 k-mesh, bands at 2 k-points): 21 s on 16 vCPUs (Intel Xeon).", "Together these used 7.2 vCPU-minutes."]}}